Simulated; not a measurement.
{"formula": "MnSbF4", "space_group": "I4_1/amd", "property": "effective masses", "method": {"name": "r²SCAN+U without spin–orbit coupling or phonons, as the bare bands' conductivity masses, averaged over each edge's carriers at 300 K", "program": "The DFT code and BoltzTraP2 26.3.1", "known_error": "We have no test on magnets, whose masses depend strongly on the functional and the U."}, "notes": ["A carrier's mass is the harmonic mean over directions.", "The distance to the next band is the least at one k-point, among the states within 0.1 eV of the edge.", "Spin–orbit coupling on its heavy atoms can change the masses markedly.", "The moments are held in their order, which a real crystal may have lost at 300 K. Another order, even of nearly the same energy, can halve or double a heavy mass.", "These masses can depend strongly on the U, and with the same U two codes differed by a quarter in one of our tests. Real carriers in such a crystal may hop as small polarons, which are left out.", "Coordinates of k are in the reciprocal axes of the conventional cell.", "The remaining notes are on the crystal's structure and ground state.", "In our tests on five chlorides and bromides, the gap in r²SCAN with a U was up to 1.5 eV too narrow. We have tested no fluoride, whose gap may be several eV too narrow.", "r²SCAN+U can choose the wrong magnetic order, or give one to a crystal that really has none."], "caution": "Some of these results are doubtful; see the notes after them.", "values": {"electron_mass_mₑ": 1.1, "electron_masses_by_direction_mₑ": {"in the ab plane": 0.77, "along c": 10}, "electron_density_of_states_mass_mₑ": 3.7, "effective_density_of_conduction_states_at_300_K_per_cm3": 1.8e+20, "conduction_bottom_at": "near k = (0.5, 0.5, 0.17)", "distance_to_the_next_conduction_band_of_its_spin_eV": 1.1, "hole_mass_mₑ": 0.69, "hole_masses_by_direction_mₑ": {"in the ab plane": 1.3, "along c": 0.36}, "hole_density_of_states_mass_mₑ": 2.6, "effective_density_of_valence_states_at_300_K_per_cm3": 1e+20, "valence_top_at": "zone-boundary point k = (0.5, 0.5, 0)", "distance_to_the_next_valence_band_of_its_spin_eV": 1.77}, "structure": {"origin_choice": 2, "cell": {"a": 8.003, "c": 5.961}, "sites": [["Mn", "4a", 0, 0.75, 0.125], ["Sb", "4b", 0, 0.25, 0.375], ["F", "16h", 0, 0.0136, 0.7375]], "relaxed_in": "r²SCAN+U (U = 1.7 eV on Mn)", "starting_structure": "a calculated one from the Alexandria database"}, "ground_state": {"method": "r²SCAN+U", "program": "dft", "energy_above_hull_meV_per_atom": 373, "magnetic_order": "antiferromagnetic"}, "notes_on_the_results": {"notes": ["HSE06 puts the conduction bottom at zone-boundary point k = (0.5, 0.5, 0), so the electrons' masses may differ from these."]}, "run_times": {"this_property": ["r²SCAN+U single point with band energies, 6 runs (12 atoms, 256 k-points, spin-polarised): from 14 s (bands at 48 k-points) to 50 s (bands at 320 k-points) on 16 vCPUs (AMD EPYC), summing to 3.0 min.", "r²SCAN+U single point with band energies (12 atoms, 256 k-points, bands at 1 k-point, spin-polarised): 41 s on 4 vCPUs (AMD EPYC).", "BoltzTraP2, band interpolation and Boltzmann transport (12 atoms, 4 bands, 485 irreducible k-points): 21 s on 4 vCPUs (AMD EPYC).", "Together these used 53 vCPU-minutes."]}}